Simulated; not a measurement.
{"material": "P6/mmm VB₂(10-11) on I4/mmm TiH₂(101)", "family": "joints between two conductors", "design": {"substrate": "TiH2", "film": "VB2", "fit": 1}, "method": "One abrupt interface between two stoichiometric slabs in vacuum, at 0 K, with the film strained to the substrate. Indices are on the axes of each space group's standard setting. Each crystal was relaxed beforehand in r²SCAN+rVV10 in VASP. The learned potential PET-MAD ranked its faces and endings, and with D3 chose the arrangement, and but for magnetic metals and some other magnets set the film's thinning and inner displacements and each slab's far face, which DFT holds as they are. r²SCAN+rVV10 in our DFT code (PAW, 480 eV, dipole correction) relaxed up to 6 Å on each side of the interface, and the same atoms of each slab alone, for up to three pairs of endings. The values are those of the pair with the highest work of separation less the cost of its two cuts, which is the potential's less what the bare slabs gain in DFT.", "check_against_measurements": {"summary": "The works were compared with published values for 30 pairs. The 6 pairs of solid elements, whose values rest on estimated surface energies, were 0.27 J/m² off (root mean square), but the 24 of a metal on a carbide, nitride or boride, mostly measured as liquid drops and then raised by 28% (the median by which the solid metals' calculated surface energies exceed their liquids' measured surface tensions), were 1.3 J/m² too high on average, and their differences hardly beat predicting none (1.15 against 1.26 J/m²). The work functions of 41 faces, nearly all of elements, were 0.31 eV off, and 0.11 eV too low on average. Works between other compounds, and the distance, are unchecked. About a fifth of the library was added after this comparison: most of its magnets, ordered alloys and semimetals, every crystal of over 24 atoms, and those with Pr, Nd or a noble gas.", "properties": {"work of separation": {"bar": "missed, with an error in a change of 1.18 J/m², against a bar of 0.45 and 1.44 for predicting no change", "least_change_taken_as_resolved": "1.45 J/m²"}, "contact potential": {"bar": "missed, with an error in a change of 0.41 eV, against a bar of 0.30 and 0.82 for predicting no change", "least_change_taken_as_resolved": "0.45 eV"}}}, "warnings": ["Nothing tests how far the two crystals would react in time, or whether this interface could be grown. Other faces, endings or oxygen contents can give very different values."], "substrate": {"formula": "TiH2", "space_group": "I4/mmm", "lattice_lengths_A": [3.194, 3.194, 4.168], "face": "(101)", "cells_in_the_ending": 1, "outer_planes_before_relaxing": "H, Ti at 0.6 Å, H at 1.3 Å, H at 2.5 Å", "on_the_relaxed_bare_face": "each element's outermost atom lies at a depth of 0.0 Å for H and 0.8 Å for Ti", "bare_work_function_eV": 4.15}, "film": {"formula": "VB2", "space_group": "P6/mmm", "lattice_lengths_A": [2.986, 2.986, 3.008], "face": "(10-11)", "cells_in_the_ending": 1, "outer_planes_before_relaxing": "B, V at 0.3 Å, B at 0.7 Å, B at 2.0 Å", "on_the_relaxed_bare_face": "each element's outermost atom lies at a depth of 0.0 Å for B and 0.4 Å for V", "note": "The lattice lengths are the unstrained crystal's, and the bare levels the strained film's.", "bare_work_function_eV": 4.74}, "fit": "5 cells of VB₂(10-11) on 7 of TiH₂(101), with [10-1-2] along [31-3], in 58.7 Å² and 174 atoms; the film is strained by +1.6% and −2.4% in the plane and +0.3% along its normal", "values": {"work_of_separation_J_per_m2": 2.88, "shortest_distance_across_A": 1.83, "contact_potential_eV": 0.59}, "standard_errors": {}, "definitions": {"work_of_separation_J_per_m2": "The energy to part the interface into two relaxed slabs, with the film still strained.", "shortest_distance_across_A": "The shortest distance between an atom of the substrate and one of the film.", "contact_potential_eV": "The film's work function less the substrate's, on the bare faces that join."}, "search": ["the learned potential PET-MAD, with D3's dispersion, relaxed 32 placings, and has a work of separation of 3.40 J/m² for this one", "TiH₂ ends, before relaxing and in one cell of its face, in H, Ti at 0.6 Å, H at 1.3 Å, H at 2.5 Å", "VB₂ ends, before relaxing and in one cell of its face, in B, V at 0.3 Å, B at 0.7 Å, B at 2.0 Å"], "other_endings": [], "bonding": "shortest distance across 1.83 Å (V–H, the film's atom first); contacts within 1.17 times their covalent radii and 0.7 Å of both atoms' shortest: V–H 6.8 per nm² at 1.83–1.94 Å, B–Ti 27.3 per nm² at 2.24–2.82 Å, V–Ti 1.7 per nm² at 2.73 Å", "structure": {"cell_A": [[-7.559, 2.729, 0.0], [1.166, -8.186, 0.0], [0.0, 0.0, 34.56]], "symbols": "H Ti H H Ti H H Ti H H Ti H H Ti H H Ti H H Ti H H Ti H H Ti H H Ti H H Ti H H Ti H H Ti H H Ti H H Ti H H Ti H H Ti H H Ti H H Ti H H Ti H H Ti H H Ti H H Ti H H Ti H H Ti H H Ti H H Ti H H Ti H B V B B V B B V B B V B B V B B V B B V B B V B B V B B V B B V B B V B B V B B V B B V B B V B B V B B V B B V B B V B B V B B V B B V B B V B B V B B V B B V B B V B B V B B V B", "substrate_atoms": 84, "positions_from_the_learned_potential_A": [[-2.81, -3.91, 6.94], [-4.32, -3.0, 7.72], [-1.36, -4.79, 8.31], [-4.38, -2.95, 9.56], [-1.43, -4.75, 10.22], [-2.96, -3.81, 10.83], [-1.52, -4.71, 12.11], [-3.02, -3.74, 12.78], [-4.56, -2.85, 13.43], [-3.04, -3.64, 14.68], [-3.0, -5.5, 15.2], [-1.46, -4.59, 15.21], [-4.22, -1.19, 6.94], [-5.73, -0.27, 7.72], [-2.78, -2.06, 8.31], [-5.79, -0.22, 9.56], [-2.84, -2.02, 10.22], [-4.37, -1.09, 10.83], [-2.85, -1.98, 12.12], [-4.39, -1.08, 12.69], [-5.93, -0.12, 13.22], [-4.37, -1.16, 14.57], [-4.64, -2.83, 15.46], [-2.97, -1.98, 15.87], [-5.63, 1.54, 6.94], [-7.14, 2.46, 7.72], [-4.19, 0.66, 8.31], [-7.21, 2.5, 9.56], [-4.25, 0.71, 10.22], [-5.79, 1.64, 10.83], [-4.33, 0.75, 12.11], [-5.87, 1.72, 12.72], [-7.36, 2.62, 13.43], [-5.87, 1.78, 14.6], [-5.89, -0.19, 15.08], [-4.38, 0.85, 14.99], [0.27, -3.91, 6.94], [-1.24, -3.0, 7.72], [-5.85, -2.06, 8.31], [-1.31, -2.95, 9.56], [-5.91, -2.02, 10.22], [0.11, -3.81, 10.83], [-5.98, -1.98, 12.11], [0.02, -3.75, 12.68], [-1.44, -2.84, 13.46], [0.07, -3.73, 14.55], [-0.03, -5.67, 15.21], [-6.08, -1.98, 14.96], [-1.15, -1.19, 6.94], [-2.66, -0.27, 7.72], [-7.26, 0.66, 8.31], [-2.72, -0.22, 9.56], [0.23, -2.02, 10.22], [-1.3, -1.09, 10.83], [0.16, -1.95, 12.11], [-1.34, -1.04, 12.8], [-2.88, -0.13, 13.43], [-1.35, -0.99, 14.69], [-1.26, -2.77, 15.47], [-7.1, 0.84, 15.92], [-1.39, -6.64, 6.94], [-2.9, -5.73, 7.72], [0.05, -7.52, 8.31], [-2.97, -5.68, 9.56], [-0.01, -7.47, 10.22], [-1.55, -6.54, 10.83], [-0.07, -7.45, 12.12], [-1.61, -6.53, 12.7], [-3.11, -5.57, 13.32], [-1.56, -6.56, 14.58], [-3.0, -0.15, 15.41], [-0.32, -7.38, 15.85], [-5.88, -3.91, 6.94], [0.17, -5.73, 7.72], [-4.44, -4.79, 8.31], [0.11, -5.68, 9.56], [-4.5, -4.75, 10.22], [-6.03, -3.81, 10.83], [-4.54, -4.68, 12.11], [-6.07, -3.79, 12.71], [-0.05, -5.56, 13.3], [-6.07, -3.87, 14.58], [-6.18, -5.53, 15.48], [-4.49, -4.67, 15.86], [0.11, -1.46, 27.62], [-2.14, -0.64, 27.19], [-1.02, -2.6, 27.18], [-2.02, -2.24, 25.69], [0.11, -1.46, 25.32], [-2.05, -0.67, 25.02], [0.15, -3.02, 23.72], [-2.0, -2.25, 23.39], [0.14, -1.46, 23.06], [-0.92, -1.08, 21.76], [0.18, -3.03, 21.44], [-1.98, -2.25, 21.12], [-6.31, 0.86, 19.82], [-0.91, -1.08, 19.49], [0.19, -3.03, 19.16], [-0.9, -2.67, 17.82], [-6.31, 0.83, 17.6], [-0.96, -1.09, 17.2], [-0.93, -4.19, 27.62], [-3.19, -3.37, 27.19], [-2.07, -5.33, 27.18], [-3.07, -4.97, 25.69], [-0.93, -4.18, 25.32], [-3.09, -3.4, 25.02], [-0.89, -5.75, 23.72], [-3.05, -4.97, 23.39], [-0.9, -4.19, 23.06], [-1.97, -3.81, 21.76], [-0.87, -5.76, 21.44], [-3.03, -4.98, 21.11], [0.21, -4.59, 19.81], [-1.96, -3.82, 19.5], [-0.85, -5.75, 19.15], [-1.9, -5.41, 17.75], [0.25, -4.56, 17.61], [-1.99, -3.83, 17.27], [-4.19, -1.46, 27.62], [-6.44, -0.64, 27.19], [-5.33, -2.6, 27.18], [-6.33, -2.24, 25.69], [-4.19, -1.46, 25.32], [-6.35, -0.67, 25.02], [-4.15, -3.02, 23.72], [-6.3, -2.25, 23.39], [-4.16, -1.46, 23.06], [-5.23, -1.08, 21.76], [-4.13, -3.03, 21.45], [-6.28, -2.25, 21.11], [-3.06, -1.86, 19.84], [-5.21, -1.08, 19.47], [-4.13, -3.03, 19.17], [-5.14, -2.65, 17.78], [-3.02, -1.9, 17.67], [-5.13, -1.09, 17.09], [-1.98, -6.92, 27.62], [-4.23, -6.1, 27.19], [-4.28, 0.13, 27.18], [-5.28, 0.49, 25.69], [-1.98, -6.91, 25.32], [-4.14, -6.13, 25.02], [-3.11, -0.3, 23.72], [-5.26, 0.48, 23.39], [-1.95, -6.92, 23.06], [-3.01, -6.54, 21.76], [-3.08, -0.3, 21.45], [-5.24, 0.48, 21.11], [-0.84, -7.32, 19.83], [-3.0, -6.54, 19.47], [-3.06, -0.3, 19.17], [-4.08, 0.05, 17.77], [-0.77, -7.31, 17.64], [-2.97, -6.58, 17.19], [-5.23, -4.19, 27.62], [0.07, -6.1, 27.19], [-6.37, -5.33, 27.18], [0.19, -7.7, 25.69], [-5.24, -4.18, 25.32], [0.17, -6.13, 25.02], [-5.2, -5.75, 23.72], [0.21, -7.7, 23.39], [-5.2, -4.19, 23.06], [-6.27, -3.81, 21.76], [-5.17, -5.76, 21.44], [0.23, -7.7, 21.11], [-4.11, -4.6, 19.83], [-6.25, -3.81, 19.48], [-5.17, -5.76, 19.15], [-6.22, -5.38, 17.78], [-4.08, -4.64, 17.63], [-6.23, -3.78, 17.09]], "relaxed_positions_A": [[-2.81, -3.91, 6.94], [-4.32, -3.0, 7.72], [-1.36, -4.79, 8.31], [-4.38, -2.95, 9.56], [-1.43, -4.75, 10.22], [-2.96, -3.81, 10.83], [-1.51, -4.71, 12.12], [-3.01, -3.75, 12.81], [-4.54, -2.85, 13.46], [-3.04, -3.65, 14.73], [-3.0, -5.49, 15.32], [-1.45, -4.59, 15.44], [-4.22, -1.19, 6.94], [-5.73, -0.27, 7.72], [-2.78, -2.06, 8.31], [-5.79, -0.22, 9.56], [-2.84, -2.02, 10.22], [-4.37, -1.09, 10.83], [-2.87, -1.98, 12.14], [-4.39, -1.07, 12.73], [-5.93, -0.12, 13.29], [-4.39, -1.13, 14.64], [-4.67, -2.81, 15.56], [-2.99, -1.97, 15.96], [-5.63, 1.54, 6.94], [-7.14, 2.46, 7.72], [-4.19, 0.66, 8.31], [-7.21, 2.5, 9.56], [-4.25, 0.71, 10.22], [-5.79, 1.64, 10.83], [-4.32, 0.75, 12.12], [-5.85, 1.72, 12.75], [-7.35, 2.61, 13.46], [-5.85, 1.76, 14.65], [-5.92, -0.17, 15.15], [-4.4, 0.86, 15.41], [0.27, -3.91, 6.94], [-1.24, -3.0, 7.72], [-5.85, -2.06, 8.31], [-1.31, -2.95, 9.56], [-5.91, -2.02, 10.22], [0.11, -3.81, 10.83], [-5.97, -1.97, 12.13], [0.01, -3.75, 12.71], [-1.45, -2.83, 13.48], [0.05, -3.74, 14.61], [-0.04, -5.67, 15.25], [-6.11, -1.96, 15.12], [-1.15, -1.19, 6.94], [-2.66, -0.27, 7.72], [-7.26, 0.66, 8.31], [-2.72, -0.22, 9.56], [0.23, -2.02, 10.22], [-1.3, -1.09, 10.83], [0.17, -1.96, 12.12], [-1.33, -1.04, 12.8], [-2.86, -0.14, 13.44], [-1.34, -1.02, 14.71], [-1.27, -2.76, 15.54], [-7.15, 0.84, 15.96], [-1.39, -6.64, 6.94], [-2.9, -5.73, 7.72], [0.05, -7.52, 8.31], [-2.97, -5.68, 9.56], [-0.01, -7.47, 10.22], [-1.55, -6.54, 10.83], [-0.07, -7.44, 12.13], [-1.61, -6.52, 12.74], [-3.11, -5.57, 13.4], [-1.59, -6.55, 14.63], [-2.94, -0.17, 15.42], [-0.31, -7.37, 15.89], [-5.88, -3.91, 6.94], [0.17, -5.73, 7.72], [-4.44, -4.79, 8.31], [0.11, -5.68, 9.56], [-4.5, -4.75, 10.22], [-6.03, -3.81, 10.83], [-4.53, -4.69, 12.13], [-6.06, -3.79, 12.75], [-0.03, -5.57, 13.34], [-6.08, -3.86, 14.64], [-6.19, -5.53, 15.54], [-4.5, -4.66, 15.96], [0.05, -1.45, 27.77], [-2.2, -0.62, 27.34], [-1.09, -2.58, 27.32], [-2.09, -2.22, 25.84], [0.05, -1.44, 25.46], [-2.11, -0.66, 25.17], [0.09, -3.01, 23.86], [-2.06, -2.23, 23.54], [0.08, -1.45, 23.21], [-0.99, -1.06, 21.9], [0.11, -3.01, 21.58], [-2.04, -2.23, 21.24], [-6.37, 0.88, 19.93], [-0.97, -1.06, 19.6], [0.12, -3.01, 19.26], [-0.96, -2.65, 17.9], [-6.34, 0.84, 17.72], [-1.02, -1.07, 17.28], [-0.99, -4.17, 27.77], [-3.25, -3.35, 27.34], [-2.13, -5.31, 27.32], [-3.13, -4.95, 25.84], [-1.0, -4.17, 25.46], [-3.15, -3.39, 25.17], [-0.96, -5.74, 23.86], [-3.11, -4.96, 23.54], [-0.97, -4.17, 23.21], [-2.03, -3.79, 21.9], [-0.93, -5.74, 21.58], [-3.09, -4.96, 21.24], [0.15, -4.57, 19.93], [-2.01, -3.79, 19.61], [-0.9, -5.73, 19.27], [-1.96, -5.38, 17.89], [0.21, -4.56, 17.73], [-2.06, -3.82, 17.35], [-4.25, -1.45, 27.77], [-6.5, -0.62, 27.34], [-5.39, -2.58, 27.32], [-6.39, -2.22, 25.84], [-4.25, -1.44, 25.46], [-6.41, -0.66, 25.17], [-4.21, -3.01, 23.86], [-6.36, -2.23, 23.54], [-4.22, -1.45, 23.21], [-5.29, -1.06, 21.9], [-4.19, -3.01, 21.58], [-6.34, -2.23, 21.23], [-3.12, -1.85, 19.97], [-5.26, -1.07, 19.59], [-4.18, -3.02, 19.28], [-5.19, -2.64, 17.89], [-3.07, -1.87, 17.78], [-5.18, -1.07, 17.21], [-2.04, -6.9, 27.77], [-4.29, -6.08, 27.34], [-4.34, 0.15, 27.32], [-5.34, 0.51, 25.84], [-2.04, -6.9, 25.46], [-4.2, -6.12, 25.17], [-3.17, -0.28, 23.86], [-5.32, 0.5, 23.54], [-2.01, -6.9, 23.21], [-3.08, -6.52, 21.9], [-3.15, -0.28, 21.58], [-5.3, 0.5, 21.24], [-0.9, -7.3, 19.95], [-3.05, -6.52, 19.61], [-3.12, -0.28, 19.28], [-4.14, 0.07, 17.89], [-0.85, -7.29, 17.73], [-3.04, -6.56, 17.34], [-5.3, -4.17, 27.77], [0.01, -6.08, 27.34], [-6.43, -5.31, 27.32], [0.13, -7.68, 25.84], [-5.3, -4.17, 25.46], [0.1, -6.12, 25.17], [-5.26, -5.74, 23.86], [0.15, -7.69, 23.54], [-5.27, -4.17, 23.21], [-6.33, -3.79, 21.9], [-5.23, -5.74, 21.58], [0.18, -7.69, 21.23], [-4.17, -4.58, 19.95], [-6.31, -3.79, 19.59], [-5.23, -5.75, 19.26], [-6.27, -5.37, 17.88], [-4.13, -4.63, 17.75], [-6.28, -3.77, 17.2]], "largest_force_eV_per_A": 0.058}, "run_times": ["structure search with the learned potential PET-MAD and D3 (174 atoms): 277 s on 16 vCPUs (AMD EPYC).", "r²SCAN+rVV10 relaxation of a slab in our DFT code, 3 runs (84 to 174 atoms): 32 to 135 s each on 16 vCPUs (AMD EPYC).", "r²SCAN+rVV10 single point of a slab in our DFT code, 3 runs (84 to 174 atoms): 47 to 296 s each on 16 vCPUs (AMD EPYC, Intel Xeon)."]}